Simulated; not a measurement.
{"formula": "Sc3RhZn2", "space_group": "Cmmm", "property": "electric field gradients and quadrupole couplings", "method": {"name": "r²SCAN", "program": "dft", "known_error": "In our tests on 74 crystals, 83 quadrupole couplings of various elements lay typically 10% from the measured ones, and within 25% four times in five, though small ones can be far off."}, "notes": ["The gradients are for atoms at rest. Vzz is the tensor's principal value of largest size. A coupling is the size of eQVzz/h, for the isotope's tabulated quadrupole moment Q (Stone, IAEA, INDC(NDS)-0833, 2021). A site's number counts its element's sites in the structure's order."], "caution": "Some of these results are doubtful; see the notes after them.", "values": {"sites": {"Sc1": {"Vzz_1e21_V_per_m2": 2.12, "asymmetry": 0.47, "Vzz_axis": "along b", "isotope": "45Sc", "quadrupole_coupling_size_MHz": 11.3, "highest_NQR_line_MHz": 2.36}, "Sc2": {"Vzz_1e21_V_per_m2": 0.97, "asymmetry": 0.62, "Vzz_axis": "along a", "isotope": "45Sc", "quadrupole_coupling_size_MHz": 5.16, "highest_NQR_line_MHz": 1.06}, "Rh": {"Vzz_1e21_V_per_m2": -2.24, "asymmetry": 0.01}, "Zn": {"Vzz_1e21_V_per_m2": -0.51, "asymmetry": 0.28, "isotope": "67Zn", "quadrupole_coupling_size_MHz": 1.51, "highest_NQR_line_MHz": 0.446}}}, "structure": {"cell": {"a": 4.642, "b": 13.839, "c": 3.323}, "sites": [["Sc", "2a", 0, 0, 0], ["Sc", "4i", 0, 0.3403, 0], ["Rh", "2c", 0.5, 0, 0.5], ["Zn", "4j", 0, 0.1701, 0.5]], "relaxed_in": "r²SCAN", "starting_structure": "a calculated one from the Alexandria database"}, "ground_state": {"method": "r²SCAN", "program": "dft", "energy_above_hull_meV_per_atom": 11, "magnetic_order": "none"}, "notes_on_the_results": {"notes": ["At Rh and Zn, a coarser mesh of k-points may change the gradient by up to a quarter, or by 0.04 × 10²¹ V/m² where it is small."]}, "run_times": {"this_property": ["r²SCAN single point with electric field gradients (6 atoms, 3,900 k-points): 18 s on 16 vCPUs (AMD EPYC).", "r²SCAN single point with electric field gradients (6 atoms, 1,800 k-points): 37 s on 4 vCPUs (AMD EPYC).", "Together these used 7.3 vCPU-minutes."]}}